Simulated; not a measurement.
{"formula": "KMoO2(PO4)", "space_group": "Fddd", "property": "band gap", "method": {"name": "HSE06, without phonons or spin–orbit coupling, but for the values that name the coupling", "program": "dft"}, "structure": {"origin_choice": 2, "cell": {"a": 11.142, "b": 12.373, "c": 15.503}, "sites": [["K", "16e", 0.3444, 0.125, 0.125], ["Mo", "16f", 0.125, 0.4029, 0.125], ["P", "16g", 0.125, 0.125, 0.4908], ["O", "32h", 0.0337, 0.0683, 0.4294], ["O", "32h", 0.0627, 0.0387, 0.7061], ["O", "32h", 0.0781, 0.3158, 0.2027]], "relaxed_in": "r²SCAN", "starting_structure": "a calculated one from the Materials Project"}, "values": {"band_gap_eV": 4.38, "gap_type": "direct", "valence_top_at": "Γ", "conduction_bottom_at": "Γ", "least_direct_gap_eV": 4.38, "band_gap_with_spin_orbit_eV": 4.38}, "ground_state": {"method": "r²SCAN", "program": "dft", "energy_above_hull_meV_per_atom": 0, "band_gap_eV": 3.16, "magnetic_order": "none"}, "notes_on_the_results": {"notes": ["Spin–orbit coupling doesn't change the gap in r²SCAN on this structure, and so is taken not to change HSE06's."], "on_the_method": {"known_error": "In our tests on 35 oxides of early transition metals to which it gave over 4 eV, HSE06's gap was always wider than the measured one, mostly an edge of absorption, by 1.0 eV on average."}}, "run_times": {"this_property": ["HSE06 single point with band energies (36 atoms, 16 k-points, bands at 1 k-point): 46 s on 16 vCPUs (AMD EPYC).", "r²SCAN+SOC single point with band energies (36 atoms, 16 k-points, with a search for the band edges over many further k-points): 48 s on 16 vCPUs (AMD EPYC).", "Together these used 25 vCPU-minutes.", "Of these, the runs added for a study of the band edges with spin–orbit coupling (methods run: r²SCAN+SOC) used 13 vCPU-minutes.", "A calculation may also rest on runs that weren't added for it."]}}